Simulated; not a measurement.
{"formula": "Ca3Mg3Zn8", "space_group": "Immm", "property": "orbital make-up of the electronic states", "method": {"name": "r²SCAN, with Löwdin's projections of the states", "program": "our DFT code", "known_error": "In our tests on 61 crystals, our DFT code and VASP agreed within 0.05 eV on a centre and 1 point on a share nine times in ten, but another choice of orbitals often changes a share by 10 to 60% of itself, and typically moves a centre by 0.1 eV, or by 0.3 for an early metal's d and 0.7 for a metal's p."}, "notes": ["Our DFT code projects the states on free atoms' orbitals, made orthogonal by Löwdin's method, and our own script averages over energy, so counts and shares are approximate.", "A shell's centre is the mean energy of the middle 80% of its filled states, over all its element's atoms, and its marks are the means around their 10% and 90% points. Its count includes its share of the bonds, so a formally empty shell has one too.", "In our tests against measurement (in arXiv:1505.05245 and arXiv:2007.11150), r²SCAN put the d states of Zn and Cd 1.6 to 3.2 eV too high.", "Energies are from the Fermi level, and states are counted down to −17 eV. A shell may have gaps between its marks, so its centre is a mean and needn't be a level. Weight in a distant band can pull a mark far out, and the centre too.", "Densities of states are of both spins, and are converged to about 5%, except beside narrow peaks and in dips. Those at the Fermi level are averaged over about 0.1 eV, so beside a steep edge they take in its tail.", "The empty d shell of Ca is projected on for the shares, and not for the counts.", "The d shell of Ca is wide enough to take in part of the neighbours' states, so its weight at the Fermi level can be too high."], "caution": "Some of these results are doubtful; see the notes after them.", "values": {"filled_shells": {"Zn 3d": {"electrons_per_atom": 10.0, "centre_eV": -7.43, "lower_mark_eV": -7.8, "upper_mark_eV": -7.0}}, "states_at_the_fermi_level_per_eV_per_atom": 0.41, "mean_states_per_eV_per_atom_in_ranges_from_the_fermi_level": {"−1.5 to 0 eV": 0.41, "−0.3 to 0 eV": 0.43, "0 to 0.3 eV": 0.4, "0 to 1.5 eV": 0.39}, "shares_at_the_fermi_level_percent": {"Ca 3d": 33, "Zn 3d": 1, "the rest": 66}, "states_at_the_fermi_level_per_eV_per_atom_of_its_element": {"Ca 3d": 0.64, "Zn 3d": 0.005}}, "structure": {"cell": {"a": 4.501, "b": 9.101, "c": 13.721}, "sites": [["Ca", "2a", 0, 0, 0], ["Ca", "4i", 0, 0, 0.2956], ["Mg", "2d", 0.5, 0, 0.5], ["Mg", "4h", 0, 0.2096, 0.5], ["Zn", "8l", 0, 0.2727, 0.1441], ["Zn", "8l", 0, 0.3596, 0.3294]], "relaxed_in": "r²SCAN", "starting_structure": "a calculated one from the Alexandria database"}, "ground_state": {"method": "r²SCAN", "program": "our DFT code", "energy_above_hull_meV_per_atom": 14, "magnetic_order": "none"}, "notes_on_the_results": {"notes": ["Within 1.5 eV of the Fermi level the density of states, per eV and atom and averaged over about 0.1 eV, is highest (0.45) at −0.55 eV. Within 1.5 eV of the Fermi level it is lowest (0.33) at the lower end of that range.", "The rest of the states lies in shells that aren't named, such as most elements' outer s, or in no orbital, as between the atoms. At the Fermi level it is so large that the named shells are a poor description. Most metals' empty p shells aren't projected on, so their neighbours' counts and shares take in part of that weight."]}, "run_times": {"this_property": ["Our DFT code, r²SCAN single point with density of states, 2 runs (14 atoms, 9×9×9 k-mesh, 16×16×16 k-mesh for the density of states): 89 to 91 s each on 16 vCPUs (AMD EPYC).", "Of these, the runs added for the analysis of the shells (methods run: r²SCAN) used 24 vCPU-minutes.", "Of these, the runs added for the analysis of the Fermi level (methods run: r²SCAN) used 24 vCPU-minutes.", "A calculation may also rest on runs that weren't added for it."]}}